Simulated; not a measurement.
{"formula": "AgCd2InS4", "space_group": "Cm", "property": "quasiparticle band gap", "method": {"name": "G₀W₀ from r²SCAN with the DFT code's correction for the incomplete basis, without phonons or spin–orbit coupling, but for the values that name the coupling", "program": "The DFT code, with the basis correction from", "known_error": "In our tests on 29 compounds of Ag, G₀W₀ from r²SCAN with the basis correction and the self-energy's diagonal alone missed 16 measured band gaps by 0.2 eV on average (by 7% in the median) and by 0.4 at worst, and was too wide in 4 and too narrow in 12. It lay from 0.27 eV below to 0.70 eV above the 13 measured optical gaps, which excitons can lower, and differed from them by 9% in the median. Spin–orbit coupling was included in those tests."}, "notes": ["For the gap with spin–orbit coupling, each band edge is moved as the coupling moves it in r²SCAN.", "Excitons absorb light below this gap: by some tens of meV in a covalent semiconductor, by up to several tenths of an eV in an oxide, and by 1 to 4 eV where molecular ions or separate groups, such as NO₂⁻ or VO₄³⁻, hold them.", "Coordinates of k are in the reciprocal axes of the conventional cell."], "caution": "Some of these results are doubtful; see the notes after them.", "structure": {"cell": {"a": 15.053, "b": 4.11, "c": 7.151, "beta": 116.96}, "sites": [["Ag", "2a", 0, 0, 0], ["Cd", "2a", 0.2413, 0, 0.5728], ["Cd", "2a", 0.7507, 0, 0.0965], ["In", "2a", 0.4919, 0, 0.5238], ["S", "2a", 0.1868, 0, 0.1893], ["S", "2a", 0.4279, 0, 0.7795], ["S", "2a", 0.6784, 0, 0.6935], ["S", "2a", 0.9433, 0, 0.2934]], "relaxed_in": "r²SCAN+rVV10", "starting_structure": "a calculated one from the Materials Project"}, "values": {"band_gap_eV": 1.52, "gap_type": "direct, or nearly so", "valence_top_at": "Γ", "conduction_bottom_at": "Γ", "least_direct_gap_eV": 1.52, "numerical_error_eV": 0.25, "quasiparticle_weight_at_valence_top": 0.75, "quasiparticle_weight_at_conduction_bottom": 0.8, "gap_between_the_same_states_in_r²SCAN_eV": 0.61, "gap_between_the_same_states_with_bare_exchange_eV": 7.2, "band_gap_with_spin_orbit_eV": 1.51, "least_direct_gap_with_spin_orbit_eV": 1.51}, "ground_state": {"method": "r²SCAN+rVV10", "program": "dft", "energy_above_hull_meV_per_atom": 27, "band_gap_eV": 0.57, "magnetic_order": "none"}, "notes_on_the_results": {"notes": ["G₀W₀ starts from r²SCAN without rVV10, whose gap on this structure is 0.61 eV.", "Other k-points, in another valley or along a flat band, lie so near an edge in energy that whether the gap is direct is too close to tell. Taken at face value, the valence band is 0.05 eV lower at the zone-boundary point k = (1, 0, 0) than at Γ.", "On 240 k-points, with the screening and the empty bands cut off at 100 eV, G₀W₀'s gap is an unconverged 1.14 eV between the final edge states. Extrapolating the mesh, from 72 and 240 points, changes that by +0.02 eV. The DFT code's own correction for the incomplete basis, taken from two further runs on 72 k-points, one without it and one with it and with the program's own choice of bands and screening cutoff, changes it by +0.36 eV. The numerical error is about ±0.25 eV, mostly from the basis. The basis's share of that error isn't measured for this crystal, but is taken as 40% of the correction, and at least 0.25 eV.", "The compact d levels of Ag converge very slowly with the basis in GW, so where they form a band edge, the gap rests on the DFT code's correction for that basis, and may be off by a few tenths of an eV.", "Spin–orbit coupling changes r²SCAN's gap by under 0.02 eV.", "As is usual, this G₀W₀ takes only the self-energy's diagonal, and linearises the quasiparticle equation. The weights Z are from the runs without the basis correction.", "The DFT code gives the quasiparticle levels and their correction for the basis, and our own scripts extrapolate them in k-points and interpolate them onto a denser mesh of k-points."]}, "run_times": {"this_property": ["G₀W₀@r²SCAN quasiparticle energies with their ground state, 2 runs (8 atoms, 496 bands, 100 eV screening cutoff): 20 s (36 k-points) and 42 s (72 k-points) on 16 vCPUs (AMD EPYC).", "G₀W₀@r²SCAN quasiparticle energies with their ground state (8 atoms, 240 k-points, 496 bands, 100 eV screening cutoff): 80 s on 60 vCPUs (AMD EPYC).", "r²SCAN+rVV10 single point with band energies (8 atoms, 135 k-points, bands at 27 k-points): 18 s on 4 vCPUs (Intel Xeon Platinum 8375C).", "r²SCAN+rVV10 single point with band energies (8 atoms, 135 k-points, bands at 61 k-points): 9 s on 16 vCPUs (AMD EPYC).", "G₀W₀@r²SCAN quasiparticle energies without the basis correction, with their ground state (8 atoms, 72 k-points, 496 bands, 100 eV screening cutoff): 2.3 min on 4 vCPUs (Intel Xeon).", "G₀W₀@r²SCAN quasiparticle energies with the basis correction, with their ground state (8 atoms, 72 k-points, 302 bands, 100 eV screening cutoff): 2.3 min on 4 vCPUs (Intel Xeon).", "r²SCAN single point, 2 runs (8 atoms): 7 s (48 k-points) and 18 s (192 k-points) on 4 vCPUs (AMD EPYC).", "r²SCAN single point with band energies (8 atoms, 135 k-points, bands at 204 k-points): 14 s on 16 vCPUs (AMD EPYC).", "r²SCAN single point with band energies (8 atoms, 135 k-points, bands at 5 k-points): 13 s on 4 vCPUs (AMD EPYC).", "r²SCAN+SOC single point with band energies (8 atoms, 80 k-points, with a search for the band edges over many further k-points): 15 s on 16 vCPUs (AMD EPYC).", "Together these used 2.1 vCPU-hours."]}}